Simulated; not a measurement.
{"formula": "V12Pt3Si", "space_group": "Pmmm", "property": "electric field gradients and quadrupole couplings", "method": {"name": "r²SCAN", "program": "dft", "known_error": "These runs use's own PAW data, which differ from the ground state's."}, "notes": ["The gradients are for atoms at rest. Vzz is the tensor's principal value of largest size. A coupling is the size of eQVzz/h, for the isotope's tabulated quadrupole moment Q (Stone, IAEA, INDC(NDS)-0833, 2021). A site's number counts its element's sites in the structure's order.", "Spin–orbit coupling is left out, which can move the gradients at and beside Pt. In our tests it moved some heavy elements' by next to nothing, and Bi's in Bi₂Se₃ by over half."], "caution": "Some of these results are doubtful; see the notes after them.", "values": {"sites": {"V1": {"Vzz_1e21_V_per_m2": -0.11, "asymmetry": 0.19, "isotope": "51V", "quadrupole_coupling_size_MHz": 0.141, "highest_NQR_line_MHz": 0.03}, "V2": {"Vzz_1e21_V_per_m2": -1.6, "asymmetry": 0.67, "isotope": "51V", "quadrupole_coupling_size_MHz": 2.02, "highest_NQR_line_MHz": 0.412}, "V3": {"Vzz_1e21_V_per_m2": 1.15, "asymmetry": 0.7, "isotope": "51V", "quadrupole_coupling_size_MHz": 1.45, "highest_NQR_line_MHz": 0.295}, "V4": {"Vzz_1e21_V_per_m2": 1.15, "asymmetry": 0.21, "isotope": "51V", "quadrupole_coupling_size_MHz": 1.45, "highest_NQR_line_MHz": 0.308}, "V5": {"Vzz_1e21_V_per_m2": 1.22, "asymmetry": 0.4, "isotope": "51V", "quadrupole_coupling_size_MHz": 1.54, "highest_NQR_line_MHz": 0.324}, "Pt1": {"Vzz_1e21_V_per_m2": 3.38, "asymmetry": 0.98}, "Pt2": {"Vzz_1e21_V_per_m2": 1.07, "asymmetry": 0.15, "Vzz_axis": "along a"}, "Si": {"Vzz_1e21_V_per_m2": -0.79, "asymmetry": 0.83}}}, "structure": {"cell": {"a": 4.751, "b": 4.766, "c": 9.519}, "sites": [["V", "2i", 0.2511, 0, 0], ["V", "2j", 0.2547, 0, 0.5], ["V", "2r", 0, 0.5, 0.1219], ["V", "2r", 0, 0.5, 0.3727], ["V", "4v", 0.5, 0.2504, 0.2576], ["Pt", "1f", 0.5, 0.5, 0], ["Pt", "2q", 0, 0, 0.2478], ["Si", "1h", 0.5, 0.5, 0.5]], "relaxed_in": "r²SCAN", "starting_structure": "a guess, made by putting other elements into another crystal's structure, and relaxing or resizing it with learned potentials"}, "ground_state": {"method": "r²SCAN", "program": "dft", "energy_above_hull_meV_per_atom": 0, "magnetic_order": "none"}, "notes_on_the_results": {"notes": ["By Löwdin's projections in the DFT code, Pt1's d orbitals hold 8.78 electrons, and dxy + dx²−y² − (dxz + dyz)/2 − dz² is −0.03, with z along the axis of Vzz; Pt2's d orbitals hold 8.75 electrons, and dxy + dx²−y² − (dxz + dyz)/2 − dz² is +0.01, with z along the axis of Vzz. These counts move charge from anions to cations, so they compare only between sites with like neighbours, and to about 0.03 electron. A positive imbalance makes Vzz more positive, but uneven p orbitals, which aren't counted, often outweigh it.", "The gradient at Pt1 and Pt2 is what is left of large parts that cancel.", "At V1, V2, V3, V4, V5 and Si, a coarser mesh of k-points may change the gradient by up to a quarter, or by 0.04 × 10²¹ V/m² where it is small.", "We haven't compared a gradient at Pt1 and Pt2 with measurement, so the known error doesn't cover it.", "Where the asymmetry is near 1, Vzz's sign and axis say little."]}, "run_times": {"this_property": ["r²SCAN single point with electric field gradients (16 atoms, 900 k-points): 96 s on 4 vCPUs (Intel Xeon).", "r²SCAN single point with electric field gradients on a coarser k-mesh as a check (16 atoms, 448 k-points): 2.0 min on 4 vCPUs (Intel Xeon).", "r²SCAN single point (16 atoms, 448 k-points): 23 s on 16 vCPUs (AMD EPYC).", "Together these used 20 vCPU-minutes."]}}